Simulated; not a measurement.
{"formula": "Sr2Ir3Zn9", "space_group": "C2/c", "property": "plasma frequency and Fermi velocity", "method": {"name": "r²SCAN", "program": "The DFT code and BoltzTraP2 26.3.1", "known_error": "In our tests on 28 metals, its plasma frequencies missed the measured ones by 13% in the median and were mostly too high, most of all in the magnets Fe and FeSn, at 1.7 and 2.6 times the measured."}, "notes": ["BoltzTraP2 interpolated the bands from 15314 irreducible k-points. The sums over the Fermi surface are at 300 K, without spin–orbit coupling. The plasma frequency is Drude's, unscreened. All electrons are taken to have one mean free path λ, which isn't calculated. Correlations that make electrons heavier are left out."], "structure": {"cell": {"a": 13.426, "b": 7.628, "c": 10.823, "beta": 116.94}, "sites": [["Sr", "8f", 0.174, 0.0887, 0.2454], ["Ir", "4c", 0.25, 0.25, 0], ["Ir", "8f", 0.0854, 0.2395, 0.5013], ["Zn", "4e", 0, 0.3581, 0.25], ["Zn", "8f", 0.0618, 0.0874, 0.9333], ["Zn", "8f", 0.084, 0.4179, 0.0067], ["Zn", "8f", 0.1024, 0.3023, 0.7474], ["Zn", "8f", 0.2255, 0.4185, 0.4448]], "relaxed_in": "r²SCAN", "starting_structure": "a calculated one from the Alexandria database"}, "values": {"plasma_frequency_eV": 2.72, "rms_fermi_velocity_1e5_m_per_s": 3.31, "resistivity_times_mean_free_path_1e-16_ohm_m2": 24.4, "lowest_plasma_frequency_eV": 2.7, "highest_plasma_frequency_eV": 2.75, "resistivity_times_mean_free_path_along_best_axis_1e-16_ohm_m2": 23.7, "resistivity_times_mean_free_path_along_worst_axis_1e-16_ohm_m2": 24.9}, "ground_state": {"method": "r²SCAN", "program": "dft", "energy_above_hull_meV_per_atom": 43, "magnetic_order": "none"}, "notes_on_the_results": {"notes": ["The plasma frequency is 2.75 eV at 8° from c, 2.71 along b and 2.70 at 8° from the normal to the bc plane, with a root mean square of 2.72. On their own k-mesh, these sums have 0.46 states per eV and atom at the Fermi level.", "The resistivity times λ is 23.7 × 10⁻¹⁶ Ω m² at 7° from c, 24.7 along b and 24.9 at 7° from the normal to the bc plane, with a harmonic mean of 24.4."]}, "run_times": {"this_property": ["r²SCAN single point with band energies, 40 runs (28 atoms, 100 k-points): from 51 s (bands at 46 k-points) to 5.9 min (bands at 851 k-points) on 16 vCPUs, summing to 2.5 h.", "BoltzTraP2, band interpolation and Boltzmann transport, 5 runs (28 atoms): from 2 s (9 bands, 46 irreducible k-points) to 25 s (10 bands, 2,307 irreducible k-points) on 4 vCPUs (AMD EPYC), summing to 37 s.", "BoltzTraP2, band interpolation and Boltzmann transport, 2 runs (28 atoms, 10 bands): 2.9 min (7,246 irreducible k-points) and 15 min (15,314 irreducible k-points) on 32 vCPUs.", "Together these used 49 vCPU-hours."]}}